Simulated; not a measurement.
{"formula": "TiMnB4", "space_group": "P6/mmm", "property": "orbital make-up of the electronic states", "method": {"name": "r²SCAN, with Löwdin's projections of the states", "program": "our DFT code", "known_error": "In our tests on 61 crystals, our DFT code and VASP agreed within 0.05 eV on a centre and 1 point on a share nine times in ten, but another choice of orbitals often changes a share by 10 to 60% of itself, and typically moves a centre by 0.1 eV, or by 0.3 for an early metal's d and 0.7 for a metal's p."}, "notes": ["Our DFT code projects the states on free atoms' orbitals, made orthogonal by Löwdin's method, and our own script averages over energy, so counts and shares are approximate.", "A shell's centre is the mean energy of the middle 80% of its filled states, over all its element's atoms, and its marks are the means around their 10% and 90% points. Its count includes its share of the bonds, so a formally empty shell has one too.", "Energies are from the Fermi level, and states are counted down to −12 eV, or −17 for Ti 3d and B 2p. A shell may have gaps between its marks, so its centre is a mean and needn't be a level. Weight in a distant band can pull a mark far out, and the centre too.", "Densities of states are of both spins, and are converged to about 5%, except beside narrow peaks and in dips. Those at the Fermi level are averaged over about 0.1 eV, so beside a steep edge they take in its tail.", "The rest of the states lies in shells that aren't named, such as most elements' outer s, or in no orbital, as between the atoms. Most metals' empty p shells aren't projected on, so their neighbours' counts and shares take in part of that weight.", "The remaining notes are on the crystal's structure and ground state.", "r²SCAN can give a metal moments that are too large, or that the real one lacks, and can choose the wrong order."], "structure": {"cell": {"a": 3.015, "c": 6.215}, "sites": [["Ti", "1a", 0, 0, 0], ["Mn", "1b", 0, 0, 0.5], ["B", "4h", "1/3", "2/3", 0.2557]], "relaxed_in": "r²SCAN", "starting_structure": "a calculated one from the Open Quantum Materials Database"}, "values": {"filled_shells": {"Ti 3d": {"electrons_per_atom": 2.9, "centre_eV": -3.48, "lower_mark_eV": -8.5, "upper_mark_eV": -0.9}, "Mn 3d": {"electrons_per_atom": 5.7, "centre_eV": -3.22, "lower_mark_eV": -6.4, "upper_mark_eV": -1.1}, "B 2p": {"electrons_per_atom": 2.6, "centre_eV": -5.73, "lower_mark_eV": -10.6, "upper_mark_eV": -2.4}}, "states_at_the_fermi_level_per_eV_per_atom": 0.13, "mean_states_per_eV_per_atom_in_ranges_from_the_fermi_level": {"−1.5 to 0 eV": 0.22, "−0.3 to 0 eV": 0.11, "0 to 0.3 eV": 0.15, "0 to 1.5 eV": 0.34}, "shares_at_the_fermi_level_percent": {"Mn 3d": 38, "Ti 3d": 34, "B 2p": 25, "the rest": 3}, "states_at_the_fermi_level_per_eV_per_atom_of_its_element": {"Ti 3d": 0.26, "Mn 3d": 0.29, "B 2p": 0.048}}, "ground_state": {"method": "r²SCAN", "program": "our DFT code", "energy_above_hull_meV_per_atom": 2, "magnetic_order": "antiferromagnetic"}, "notes_on_the_results": {"notes": ["Within 1.5 eV of the Fermi level the density of states, per eV and atom and averaged over about 0.1 eV, is highest (0.68) at the upper end of that range. Within 1.5 eV of the Fermi level it is lowest (0.10) at −0.20 eV."]}, "run_times": {"this_property": ["Our DFT code, r²SCAN single point with density of states (12 atoms, 588 k-points, 3,750-point k-mesh for the density of states, spin-polarised): 13 s on 16 vCPUs (AMD EPYC)."]}}